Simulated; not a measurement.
{"formula": "ScTi2N3", "space_group": "Immm", "property": "dilute substitutional solute", "of": {"solute": "Si"}, "method": {"name": "r²SCAN supercell, relaxed in a fixed cell and corrected for its strain", "program": "dft", "known_error": "In pure non-magnetic metals, plain r²SCAN missed 22 measured heats of solution by 0.13 eV on average and up to 0.5, 32 changes of volume by 0.6 Å³ and up to 3.8, with transition metals' the worst, and 18 bindings with a vacancy by 0.07 eV and up to 0.2, and all three heats at saturation were 0.3 to 0.7 eV too high; no compound was checked."}, "notes": ["One atom of Si took the place of one of Sc or Ti or N in a supercell of 96 atoms that repeats every 10.6 Å, and the atoms were relaxed in the fixed cell. Each of four unlike sites was calculated.", "An element's sites are numbered in the order in which the structure lists them."], "values": {"replaces": "Sc", "heat_of_solution_from_its_element_eV": 1.13, "chemical_potential_of_the_replaced_atom_for_that_heat_from_its_element_eV": -3.35, "heat_of_solution_at_saturation_eV": 2.35, "change_of_volume_Å3_per_solute_atom": -6.0}, "structure": {"cell": {"a": 3.044, "b": 4.321, "c": 9.139}, "sites": [["Sc", "2a", 0, 0, 0], ["Ti", "4i", 0, 0, 0.3344], ["N", "2d", 0.5, 0, 0.5], ["N", "4j", 0.5, 0, 0.1728]], "relaxed_in": "r²SCAN", "starting_structure": "a calculated one from the Alexandria database"}, "ground_state": {"method": "r²SCAN", "program": "dft", "energy_above_hull_meV_per_atom": 18, "magnetic_order": "none"}, "notes_on_the_results": {"notes": ["Its heat of solution on Sc is 1.13 eV, counted from Si (space group Fd-3m). That is for the growth of the host that favours the solute most, with a chemical potential, counted from the element at 0 K, of −3.35 eV for Sc, in equilibrium with N₂ gas at 1000 K and 1 bar, solid TiN from the Materials Project and solid ScTiN₂ from Alexandria. The heat would be 1.16 eV on Ti, 4.04 eV on N2 and 4.07 eV on N1, in the growth that favours each. So those differences needn't be site preferences. The Si prefers the site of Sc to that of Ti by 0.03 eV where the host is grown poorest in Sc or Ti or N. At saturation the heat on Sc is 2.35 eV, with chemical potentials, counted from the elements at 0 K, of 0.00 eV for Si and −2.13 eV for Sc, in equilibrium with elemental Si, solid TiN from the Materials Project, solid ScTiN₂ from Alexandria and solid Si₃N₄ from the Materials Project. That heat depends on how stable solid ScTiN₂ really is, for which only a predicted structure was used. The higher the heat at saturation, the less dissolves.", "With the Si on Sc, relaxing moves the nearest atoms: 6 N by 0.20 Å inwards. The Si stays on the site, and as nearest neighbours has 6 N at 1.95 to 1.99 Å. By the cell's stress and the host's bulk modulus, each atom of Si would shrink the crystal by 6.0 Å³, or 60% of a mean atom's volume. For the fixed cell's strain, 0.02 eV has been taken off its energy there. For a large misfit, larger cells changed the heats by up to 0.2 eV in our three tests, and may change them by more. This state has no moments, and no run started with one on the solute.", "On Ti the Si would change the volume by −2.7 Å³, and has 6 N at 1.95 to 2.01 Å. On N2 it would change the volume by +13.4 Å³, and has 4 Ti at 2.29 Å and 2 Sc at 2.36 Å. On N1 it would change the volume by +13.6 Å³, and has 4 Ti at 2.29 Å and 2 Sc at 2.33 Å.", "No site between the atoms was calculated. Each cell was relaxed again after the Si had been pushed 0.3 Å off its place, so that no symmetry could hold it. That gained no more than 0.02 eV. A lower form may still have been missed. Zero-point motion and the entropy of vibrations are left out."]}, "run_times": {"this_property": ["Choice of a supercell: 3 s on 16 vCPUs (AMD EPYC).", "r²SCAN single point (6 atoms, 3,072 k-points): 61 s on 4 vCPUs (Intel Xeon 6975P-C).", "r²SCAN single point, 10 runs: from 16 s (6 atoms, 3,072 k-points) to 3.1 min (96 atoms, 192 k-points) on 16 vCPUs, summing to 14 min.", "r²SCAN relaxation in a fixed cell, 12 runs (96 atoms, 3×3×3 k-mesh): from 30 s (4 steps) to 3.1 min (5 steps) on 16 vCPUs, summing to 17 min.", "Together these used 8.3 vCPU-hours.", "Its runs, timed or not, include those on the perfect crystal, but not any shared ones behind its elements' energies and its competing phases."]}}